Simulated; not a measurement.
{"material": "amorphous SiO₂/largely crystalline HfO₂ with an oxide layer of 50% Al and 50% Ra", "family": "dipole layers between amorphous silica and largely crystalline hafnia", "design": {"dopant": "Ra", "codopant": "Al", "share": 50}, "added_cations_1e14_per_cm2": {"Al": 3.63, "Ra": 3.63}, "method": "Learned potentials made this structure. NEP89 quenched the two films, and PET-MAD relaxed them, and then, with every mass set to 25 u, melted the middle of the stack at 5000 K, held it at 3200 K for 4.5 ps, cooled it to 1400 K in 9 ps and then to 100 K, and relaxed it. r²SCAN at 500 eV (PAW, Γ point, dipole correction) then relaxed it for up to 12 steps, towards 0.12 eV/Å. Atoms tagged 0 stayed where the potentials put them, and those tagged 2 moved as one body. The undoped stacks' and crystalline oxides' values were calculated beforehand in the DFT code, with the same PAW files. A threshold shift is the vacuum step of a blank, which is the same stack with a layer of HfO₂, less this stack's.", "check_against_measurements": "This method missed its check: for six elements, differences between mean shifts were 0.32 V off, where 0.25 was allowed and predicting no change gives 0.44. That supports a large change's direction, and not its size. The other quantities are unchecked. Measured with Al alone, in other stacks: +40 mV for each 10¹⁴/cm² (Suarez-Segovia et al., IEEE Electron Device Letters), and +0.12 V for 0.56 nm of its oxide (Zheng et al., IEEE Transactions on Electron Devices, 2022). No measured shift was compared for Ra.", "limits": "There is no silicon channel, gate metal or fixed charge, and the layer was put at the interface by hand. The potentials have no explicit long-range electrostatics. PET-MAD's energies favour large dipoles more than r²SCAN's do, so it probably exaggerates differences between layers. The slab's free faces can set its gap. The melt's height is fixed by an assumed volume for each oxide, which the added thickness mostly repeats.", "note": "This is one small glass. Its step scatters from glass to glass by 0.6 to 1.2 V, depending on the layer, so only the mean of many is a prediction. A state's shares are as the DFT code divides it among the atoms, and another division would give other shares.", "zero_of_the_shifts": "The blank only adds HfO₂ to HfO₂, which should shift nothing, yet its vacuum step lies 0.26 ± 0.05 V from that of the stack with no layer, for an unknown cause. So the zero of these shifts is unsure by about that much, and those from the blank were mostly more negative than the measured ones.", "threshold_shift_of_all_cells_V": {"mean": -0.494, "standard_error": 0.077, "cells": 127, "mean_from_the_stack_with_no_layer": -0.227}, "r2SCAN": {"vacuum_step_hafnia_less_silica_eV": -0.672, "slab_gap_eV": 3.532, "highest_filled_state_shares": {"Si": 0.0, "O": 0.89, "Hf": 0.02, "Ra": 0.08, "Al": 0.01}, "lowest_empty_state_shares": {"Si": 0.07, "O": 0.63, "Hf": 0.16, "Ra": 0.12, "Al": 0.03}, "threshold_shift_V": -1.194, "largest_force_left_eV_per_angstrom": 0.117, "dopants": {"Al": {"effective_coordination_number": 3.97, "oxygen_bond_angstrom": 1.781, "share_of_its_oxygens_on_Si": 0.5, "share_of_its_oxygens_on_Hf": 0.29}, "Ra": {"effective_coordination_number": 5.82, "oxygen_bond_angstrom": 2.792, "share_of_its_oxygens_on_Si": 0.44, "share_of_its_oxygens_on_Hf": 0.39}}, "Si_O_Si_bridges": 42, "oxygens_on_one_Si": 12, "O_O_bonds": 0}, "structure_from_the_learned_potentials": {"cell_angstrom": [10.5, 10.5, 29.0], "elements": "Si O O O O Si O Si O O O O O O O O Si O O O O Si Si O Si Si Si Si O O O O O O O O O Si O O O Si Si O O O Si O Si Si Si Si O O Si O O O O O O O Si Si O O Si Si O Si O O O O O O O Hf O O O O O O Hf Hf Hf Hf Hf Hf Hf O O Hf Hf Hf Hf Hf Hf Hf Hf Hf Hf O O O O O Hf O O O Hf O O Hf O O O O O O O O O O O O O Hf O O Hf O O O O O Hf O O O O O O Ra Al O O O Al Al O Ra Al O O Ra Ra O O O", "tags": "000001100110010111111111100010001000000110111110011101001001010011111110221112121112121112222121111112212212211121221112221222122211222211122112111111111111111111", "positions_angstrom": [[9.438, 1.567, 7.14], [3.667, 6.087, 7.3], [10.252, 8.343, 5.52], [7.912, 2.169, 7.293], [0.241, 3.894, 8.421], [0.8, 6.248, 16.117], [2.91, 0.592, 13.58], [0.986, 3.529, 7.048], [6.335, 0.138, 7.055], [6.708, 5.514, 11.148], [6.17, 0.203, 10.806], [3.45, 8.221, 8.823], [4.907, 9.695, 5.163], [3.065, 4.062, 9.601], [9.073, 8.654, 8.019], [0.895, 5.411, 10.394], [2.482, 5.14, 10.716], [4.159, 5.958, 14.087], [1.509, 1.984, 10.448], [7.48, 8.822, 18.331], [2.874, 8.452, 13.465], [6.268, 6.866, 10.422], [3.822, 9.835, 13.786], [2.574, 3.873, 11.888], [10.109, 4.936, 9.476], [6.342, 1.71, 7.41], [2.511, 9.424, 8.233], [1.383, 8.343, 5.723], [10.451, 9.088, 12.965], [2.467, 2.821, 7.17], [5.47, 8.047, 7.103], [5.261, 2.635, 6.594], [6.74, 2.833, 11.179], [9.355, 0.16, 6.36], [1.267, 4.969, 6.374], [10.402, 2.577, 6.284], [9.43, 6.233, 8.76], [3.481, 10.419, 5.575], [10.253, 1.352, 8.534], [1.692, 10.185, 9.385], [5.293, 6.409, 9.241], [2.72, 5.62, 6.053], [4.121, 8.894, 16.639], [8.966, 4.258, 10.467], [5.866, 1.944, 8.918], [5.737, 8.018, 11.438], [2.894, 2.796, 10.649], [7.583, 8.795, 5.774], [6.082, 9.27, 6.239], [5.783, 1.735, 10.484], [6.322, 9.485, 11.865], [8.982, 7.689, 9.266], [2.229, 6.995, 5.289], [10.055, 0.278, 10.953], [9.071, 9.065, 6.431], [2.196, 9.582, 5.004], [5.308, 9.832, 13.081], [1.453, 8.596, 7.329], [3.56, 4.339, 5.387], [7.454, 7.651, 9.69], [3.37, 10.364, 7.215], [9.795, 8.22, 10.565], [4.518, 7.212, 8.112], [3.714, 2.834, 6.074], [7.95, 9.427, 12.136], [0.123, 4.892, 15.576], [9.531, 9.392, 11.675], [7.588, 4.2, 11.478], [3.913, 1.208, 18.325], [0.589, 0.798, 9.802], [4.219, 1.944, 10.929], [3.457, 1.497, 5.144], [0.369, 9.87, 21.969], [3.873, 2.096, 22.177], [3.9, 3.707, 18.561], [5.077, 4.563, 16.171], [7.253, 1.135, 18.322], [7.372, 0.624, 23.558], [7.445, 6.323, 18.149], [7.368, 9.869, 21.971], [5.732, 3.508, 20.385], [1.861, 6.02, 19.86], [2.03, 3.535, 20.348], [5.62, 7.03, 23.989], [7.398, 4.895, 19.855], [3.871, 0.622, 23.556], [9.033, 2.222, 18.516], [7.349, 10.193, 19.852], [1.943, 7.552, 18.489], [2.12, 8.461, 22.453], [9.121, 3.214, 22.473], [9.119, 4.588, 23.942], [2.122, 1.774, 23.993], [9.076, 7.605, 18.682], [5.62, 8.46, 22.453], [0.383, 10.24, 19.87], [2.203, 2.32, 18.665], [5.597, 2.333, 18.788], [5.78, 7.507, 18.616], [3.798, 5.11, 19.915], [3.934, 10.219, 19.836], [7.37, 5.88, 23.568], [3.87, 5.881, 23.567], [5.64, 8.724, 20.3], [9.12, 7.029, 23.988], [5.619, 9.835, 23.92], [4.96, 7.486, 16.421], [2.118, 4.588, 23.942], [5.621, 3.212, 22.474], [2.174, 0.765, 20.105], [2.542, 8.78, 16.945], [2.231, 8.747, 20.112], [0.37, 5.88, 23.566], [0.706, 2.425, 14.625], [3.868, 4.62, 21.988], [0.371, 0.624, 23.556], [9.087, 8.721, 20.351], [7.297, 3.618, 18.3], [0.401, 1.124, 18.339], [0.369, 4.622, 21.987], [5.62, 4.588, 23.942], [7.371, 4.622, 21.987], [3.844, 6.786, 18.644], [0.37, 2.099, 22.178], [9.123, 9.833, 23.921], [2.119, 7.03, 23.987], [5.606, 0.827, 20.208], [3.87, 7.344, 22.172], [0.369, 7.343, 22.17], [9.12, 8.459, 22.454], [9.201, 6.039, 19.968], [9.082, 3.468, 20.274], [2.122, 3.212, 22.473], [9.121, 1.772, 23.995], [7.37, 7.343, 22.17], [7.372, 2.098, 22.179], [2.396, 6.08, 16.389], [4.761, 9.331, 18.066], [0.304, 4.754, 19.899], [5.623, 1.773, 23.996], [2.121, 9.835, 23.922], [9.096, 0.74, 20.036], [0.198, 6.519, 17.652], [3.866, 9.869, 21.968], [0.214, 8.877, 18.368], [3.568, 2.887, 14.648], [3.207, 6.709, 12.903], [3.388, 6.342, 11.196], [0.415, 7.574, 15.243], [1.474, 6.332, 13.047], [4.135, 5.971, 15.831], [1.005, 7.878, 13.619], [5.703, 6.006, 20.04], [7.519, 4.703, 15.76], [0.396, 3.216, 16.232], [2.022, 2.571, 16.699], [0.299, 3.699, 18.22], [0.064, 3.947, 12.916], [0.64, 0.106, 15.691], [8.011, 4.22, 13.005], [4.298, 9.846, 15.367], [9.292, 2.457, 16.528]]}, "structure_after_r2SCAN": {"cell_angstrom": [10.5, 10.5, 29.0], "elements": "Si O O O O Si O Si O O O O O O O O Si O O O O Si Si O Si Si Si Si O O O O O O O O O Si O O O Si Si O O O Si O Si Si Si Si O O Si O O O O O O O Si Si O O Si Si O Si O O O O O O O Hf O O O O O O Hf Hf Hf Hf Hf Hf Hf O O Hf Hf Hf Hf Hf Hf Hf Hf Hf Hf O O O O O Hf O O O Hf O O Hf O O O O O O O O O O O O O Hf O O Hf O O O O O Hf O O O O O O Ra Al O O O Al Al O Ra Al O O Ra Ra O O O", "tags": "000001100110010111111111100010001000000110111110011101001001010011111110221112121112121112222121111112212212211121221112221222122211222211122112111111111111111111", "positions_angstrom": [[9.438, 1.567, 7.14], [3.667, 6.087, 7.3], [10.252, 8.343, 5.52], [7.912, 2.169, 7.293], [0.241, 3.894, 8.421], [1.081, 6.515, 16.364], [3.1, 0.687, 13.765], [0.986, 3.529, 7.048], [6.335, 0.138, 7.055], [6.784, 5.562, 11.152], [6.199, 0.25, 10.87], [3.45, 8.221, 8.823], [4.907, 9.695, 5.163], [3.077, 4.111, 9.664], [9.073, 8.654, 8.019], [0.92, 5.448, 10.421], [2.497, 5.169, 10.806], [4.206, 6.083, 14.257], [1.531, 1.997, 10.424], [7.824, 9.094, 18.602], [3.034, 8.575, 13.591], [6.289, 6.897, 10.437], [4.007, 9.923, 13.948], [2.543, 3.874, 11.941], [10.136, 4.947, 9.506], [6.342, 1.71, 7.41], [2.511, 9.424, 8.233], [1.383, 8.343, 5.723], [10.521, 9.114, 12.985], [2.467, 2.821, 7.17], [5.47, 8.047, 7.103], [5.261, 2.635, 6.594], [6.753, 2.89, 11.131], [9.355, 0.16, 6.36], [1.267, 4.969, 6.374], [10.402, 2.577, 6.284], [9.43, 6.233, 8.76], [3.481, 10.419, 5.575], [10.253, 1.352, 8.534], [1.702, 10.196, 9.372], [5.288, 6.437, 9.267], [2.72, 5.62, 6.053], [4.422, 9.08, 16.854], [9.025, 4.272, 10.522], [5.853, 1.903, 8.914], [5.787, 8.063, 11.456], [2.891, 2.826, 10.687], [7.583, 8.795, 5.774], [6.082, 9.27, 6.239], [5.793, 1.766, 10.496], [6.389, 9.519, 11.91], [8.984, 7.69, 9.275], [2.229, 6.995, 5.289], [10.086, 0.262, 10.941], [9.071, 9.065, 6.431], [2.196, 9.582, 5.004], [5.458, 9.848, 13.18], [1.453, 8.596, 7.329], [3.56, 4.339, 5.387], [7.446, 7.684, 9.656], [3.37, 10.364, 7.215], [9.799, 8.206, 10.577], [4.518, 7.212, 8.112], [3.714, 2.834, 6.074], [8.014, 9.444, 12.152], [0.356, 5.169, 15.86], [9.596, 9.386, 11.7], [7.631, 4.221, 11.511], [4.282, 1.481, 18.582], [0.604, 0.812, 9.805], [4.226, 1.98, 10.934], [3.457, 1.497, 5.144], [0.716, 10.179, 22.248], [4.22, 2.405, 22.456], [4.248, 3.996, 18.859], [5.311, 4.73, 16.318], [7.599, 1.394, 18.608], [7.719, 0.933, 23.836], [7.775, 6.583, 18.427], [7.714, 10.179, 22.249], [6.088, 3.794, 20.667], [2.18, 6.295, 20.123], [2.361, 3.805, 20.622], [5.966, 7.34, 24.267], [7.741, 5.175, 20.107], [4.218, 0.931, 23.835], [9.394, 2.492, 18.786], [7.697, 10.468, 20.119], [2.254, 7.818, 18.75], [2.467, 8.77, 22.732], [9.467, 3.523, 22.752], [9.465, 4.897, 24.221], [2.468, 2.083, 24.272], [9.408, 7.873, 18.974], [5.967, 8.77, 22.732], [0.75, 10.529, 20.143], [2.561, 2.604, 18.889], [5.947, 2.607, 19.075], [6.11, 7.766, 18.867], [4.13, 5.406, 20.191], [4.287, 10.486, 20.068], [7.716, 6.189, 23.846], [4.216, 6.19, 23.846], [5.974, 9.011, 20.552], [9.466, 7.338, 24.267], [5.965, 10.144, 24.199], [5.209, 7.64, 16.65], [2.465, 4.897, 24.221], [5.968, 3.522, 22.753], [2.548, 1.053, 20.357], [2.853, 9.044, 17.229], [2.577, 9.035, 20.386], [0.716, 6.189, 23.845], [1.001, 2.742, 14.819], [4.215, 4.93, 22.267], [0.718, 0.933, 23.835], [9.407, 8.999, 20.64], [7.641, 3.882, 18.573], [0.75, 1.398, 18.636], [0.716, 4.931, 22.265], [5.966, 4.898, 24.22], [7.717, 4.931, 22.266], [4.169, 7.077, 18.955], [0.717, 2.408, 22.456], [9.47, 10.142, 24.2], [2.466, 7.339, 24.265], [5.942, 1.104, 20.483], [4.217, 7.653, 22.45], [0.716, 7.652, 22.448], [9.467, 8.768, 22.732], [9.548, 6.31, 20.244], [9.428, 3.746, 20.559], [2.469, 3.522, 22.752], [9.468, 2.082, 24.274], [7.716, 7.652, 22.449], [7.719, 2.407, 22.458], [2.671, 6.346, 16.671], [5.108, 9.58, 18.25], [0.647, 5.008, 20.173], [5.97, 2.082, 24.274], [2.468, 10.144, 24.2], [9.443, 1.015, 20.312], [0.498, 6.831, 17.894], [4.212, 10.178, 22.247], [0.548, 9.148, 18.683], [3.733, 3.102, 14.671], [3.3, 6.813, 13.024], [3.438, 6.334, 11.321], [0.726, 7.818, 15.433], [1.56, 6.528, 13.134], [4.368, 6.134, 16.005], [1.178, 8.073, 13.756], [6.044, 6.291, 20.313], [7.79, 4.795, 15.988], [0.713, 3.469, 16.432], [2.322, 2.803, 16.934], [0.639, 3.974, 18.492], [0.09, 4.279, 13.14], [0.954, 0.37, 15.939], [7.995, 4.211, 13.045], [4.556, 9.94, 15.507], [9.626, 2.692, 16.805]]}, "run_times": ["melt and quench of 2 cells with the learned potential PET-MAD, 64 runs (162 atoms): 1,942 to 4,843 s each on 4 vCPUs (AMD EPYC, Intel Xeon).", "r²SCAN relaxation, 128 runs (162 atoms): 213 to 3,487 s each on 16 vCPUs (AMD EPYC, Intel Xeon).", "HSE06 single point, 4 runs (162 atoms): 489 to 642 s each on 16 vCPUs (AMD EPYC)."]}